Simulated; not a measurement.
{"material": "amorphous SiO₂/largely crystalline HfO₂ with an oxide layer of 75% Sc and 25% Ti", "family": "dipole layers between amorphous silica and largely crystalline hafnia", "design": {"dopant": "Ti", "codopant": "Sc", "share": 75}, "added_cations_1e14_per_cm2": {"Sc": 5.44, "Ti": 1.81}, "method": "Learned potentials made this structure. NEP89 quenched the two films, and PET-MAD relaxed them, and then, with every mass set to 25 u, melted the middle of the stack at 5000 K, held it at 3200 K for 4.5 ps, cooled it to 1400 K in 9 ps and then to 100 K, and relaxed it. r²SCAN at 500 eV (PAW, Γ point, dipole correction) then relaxed it for up to 12 steps, towards 0.12 eV/Å. Atoms tagged 0 stayed where the potentials put them, and those tagged 2 moved as one body. The undoped stacks' and crystalline oxides' values were calculated beforehand in the DFT code, with the same PAW files. A threshold shift is the vacuum step of a blank, which is the same stack with a layer of HfO₂, less this stack's.", "check_against_measurements": "This method missed its check: for six elements, differences between mean shifts were 0.32 V off, where 0.25 was allowed and predicting no change gives 0.44. That supports a large change's direction, and not its size. The other quantities are unchecked. Measured with Sc alone, in other stacks: −0.05 V for a whole film of its oxide, with fixed charge taken out (Adachi et al., ECS Transactions 11(4), 157, 2007). Measured with Ti alone, in other stacks: about +0.25 V for 1 nm of its oxide (Maeng et al., Applied Physics Letters 96, 082905, 2010).", "limits": "There is no silicon channel, gate metal or fixed charge, and the layer was put at the interface by hand. The potentials have no explicit long-range electrostatics. PET-MAD's energies favour large dipoles more than r²SCAN's do, so it probably exaggerates differences between layers. The slab's free faces can set its gap. The melt's height is fixed by an assumed volume for each oxide, which the added thickness mostly repeats.", "note": "This is one small glass. Its step scatters from glass to glass by 0.6 to 1.2 V, depending on the layer, so only the mean of many is a prediction. A state's shares are as the DFT code divides it among the atoms, and another division would give other shares.", "zero_of_the_shifts": "The blank only adds HfO₂ to HfO₂, which should shift nothing, yet its vacuum step lies 0.26 ± 0.05 V from that of the stack with no layer, for an unknown cause. So the zero of these shifts is unsure by about that much, and those from the blank were mostly more negative than the measured ones. This layer's mean shift is negative from the blank and positive from the stack with no layer, so the calculation doesn't show which way it moves a threshold.", "threshold_shift_of_all_cells_V": {"mean": -0.134, "standard_error": 0.06, "cells": 128, "mean_from_the_stack_with_no_layer": 0.131}, "r2SCAN": {"vacuum_step_hafnia_less_silica_eV": -0.745, "slab_gap_eV": 3.068, "highest_filled_state_shares": {"Si": 0.0, "O": 0.95, "Hf": 0.04, "Sc": 0.0, "Ti": 0.0}, "lowest_empty_state_shares": {"Si": 0.02, "O": 0.18, "Hf": 0.0, "Sc": 0.0, "Ti": 0.79}, "threshold_shift_V": -0.647, "largest_force_left_eV_per_angstrom": 0.09, "dopants": {"Sc": {"effective_coordination_number": 4.83, "oxygen_bond_angstrom": 2.074, "share_of_its_oxygens_on_Si": 0.5, "share_of_its_oxygens_on_Hf": 0.54}, "Ti": {"effective_coordination_number": 4.46, "oxygen_bond_angstrom": 1.896, "share_of_its_oxygens_on_Si": 0.6, "share_of_its_oxygens_on_Hf": 0.5}}, "Si_O_Si_bridges": 39, "oxygens_on_one_Si": 18, "O_O_bonds": 0}, "structure_from_the_learned_potentials": {"cell_angstrom": [10.5, 10.5, 29.0], "elements": "Si O O O O O O O O O Si Si O Si O O O O O Si O O Si Si Si O O Si O O O O O Si Si Si Si O O O Si O Si O O Si O Si O O O O O O O Si Si O O Si O Si Si O O Si O O O O O Si Hf Hf O Hf Hf O O O Hf O Hf O O O O O O O O O O O Hf Hf O O O O O O O O O O O Hf O O O Hf O Hf Hf O Hf O O Hf O Hf Hf O O Hf O O Hf O O Hf Hf O Hf O O O Hf O Hf O O Hf O O O O O O Sc O Sc O O Ti O O Sc Ti O Sc O Sc Sc", "tags": "010010000000111110100001100110100011110101010110101010110010011000011110111212122212222222211122112221121221121212111212122211122111212111121221111111111111111111111", "positions_angstrom": [[1.001, 0.464, 6.428], [0.32, 9.706, 10.683], [0.733, 9.462, 5.802], [10.414, 1.648, 6.087], [1.126, 0.011, 16.691], [9.079, 9.995, 8.766], [3.467, 5.588, 7.641], [7.79, 6.24, 5.44], [2.524, 7.428, 5.815], [0.857, 7.606, 7.753], [3.625, 1.691, 6.892], [9.263, 5.832, 6.023], [2.637, 9.487, 14.62], [1.183, 9.884, 15.131], [7.162, 1.394, 12.997], [2.257, 0.834, 11.671], [8.378, 6.686, 11.782], [1.061, 4.887, 7.99], [9.563, 6.297, 14.902], [0.24, 6.236, 8.383], [2.949, 3.075, 7.379], [9.174, 3.035, 8.12], [0.988, 7.881, 6.151], [9.316, 5.702, 10.897], [3.503, 4.231, 11.283], [4.939, 6.402, 5.492], [7.831, 2.153, 6.062], [3.762, 1.375, 11.823], [10.389, 6.445, 9.929], [4.55, 7.909, 7.573], [4.655, 1.502, 10.465], [6.599, 3.22, 8.12], [0.977, 0.293, 8.034], [2.572, 4.368, 8.253], [7.976, 2.335, 11.969], [10.491, 0.11, 9.322], [1.065, 5.177, 12.86], [7.257, 9.165, 10.652], [10.41, 6.859, 5.431], [0.388, 8.472, 15.36], [3.802, 6.824, 6.608], [7.754, 2.343, 10.364], [9.294, 2.764, 6.496], [8.221, 4.806, 9.961], [5.089, 1.95, 6.224], [5.759, 8.544, 10.881], [2.897, 4.01, 9.783], [7.906, 3.385, 9.097], [3.625, 2.923, 12.251], [3.947, 0.714, 8.126], [5.518, 7.974, 12.361], [9.305, 6.053, 7.647], [0.017, 1.513, 10.148], [6.349, 5.993, 7.602], [2.422, 5.168, 12.008], [7.236, 4.265, 14.061], [7.565, 9.588, 9.096], [6.233, 4.165, 5.666], [1.348, 6.031, 16.065], [6.339, 5.727, 5.996], [6.504, 0.295, 8.871], [4.947, 0.394, 9.34], [0.543, 6.939, 14.96], [2.498, 0.951, 5.981], [7.126, 8.416, 8.077], [6.422, 2.822, 6.533], [9.533, 4.225, 5.771], [10.272, 4.868, 11.902], [5.784, 7.159, 9.938], [4.952, 4.868, 11.211], [4.655, 9.476, 10.141], [5.906, 7.376, 8.308], [0.044, 4.024, 15.857], [8.698, 5.278, 19.066], [7.005, 9.444, 19.969], [8.763, 7.003, 23.141], [5.221, 8.599, 19.453], [1.76, 8.257, 21.556], [3.507, 9.561, 19.859], [1.763, 0.282, 21.751], [3.512, 9.669, 22.04], [5.262, 8.257, 21.558], [8.745, 8.594, 19.349], [0.015, 5.853, 23.564], [3.512, 3.046, 23.511], [8.762, 5.53, 21.754], [0.012, 8.293, 23.513], [5.261, 3.007, 21.555], [7.008, 3.045, 23.51], [7.012, 8.296, 23.516], [3.514, 0.606, 23.565], [7.375, 1.214, 15.798], [9.252, 4.525, 17.339], [8.376, 9.52, 14.476], [3.512, 4.418, 22.04], [0.012, 9.668, 22.042], [0.389, 0.214, 13.933], [8.751, 9.826, 17.674], [0.013, 3.045, 23.509], [7.011, 0.606, 23.569], [1.763, 3.008, 21.555], [8.295, 2.237, 18.243], [1.532, 3.416, 17.196], [3.513, 5.855, 23.567], [10.431, 4.312, 19.911], [8.761, 8.257, 21.558], [5.264, 0.282, 21.75], [7.331, 3.177, 16.784], [6.084, 3.444, 14.841], [5.261, 5.532, 21.751], [4.838, 6.727, 18.853], [7.012, 9.668, 22.044], [5.545, 9.967, 15.061], [1.764, 7.002, 23.138], [1.621, 3.461, 19.289], [1.137, 6.715, 13.462], [3.63, 2.752, 16.926], [8.761, 0.281, 21.755], [9.974, 6.897, 19.466], [5.263, 1.753, 23.138], [7.172, 7.655, 15.71], [8.762, 1.754, 23.14], [5.262, 7.003, 23.14], [7.011, 5.856, 23.564], [0.642, 1.459, 19.041], [7.183, 9.663, 16.168], [3.091, 1.468, 18.359], [0.013, 0.606, 23.565], [1.763, 1.755, 23.138], [1.928, 5.688, 18.779], [0.267, 9.353, 19.731], [1.972, 10.37, 18.6], [7.011, 4.419, 22.04], [9.973, 2.033, 15.904], [0.013, 4.419, 22.039], [2.18, 8.179, 18.076], [3.892, 4.816, 17.213], [5.857, 8.911, 17.595], [9.741, 1.124, 17.671], [1.765, 5.533, 21.748], [5.919, 6.828, 17.021], [3.508, 8.296, 23.51], [8.761, 3.007, 21.556], [1.364, 7.351, 19.672], [7.053, 4.551, 19.927], [3.854, 1.871, 15.284], [6.685, 5.025, 17.355], [0.95, 4.131, 14.077], [4.144, 7.166, 16.109], [4.526, 0.415, 12.869], [8.212, 7.446, 14.03], [9.481, 1.859, 12.452], [6.459, 5.862, 11.745], [7.677, 7.097, 18.596], [5.517, 2.787, 17.699], [0.485, 0.689, 11.768], [6.832, 5.822, 13.8], [8.501, 3.835, 14.967], [8.941, 0.981, 14.294], [2.864, 6.353, 17.181], [7.515, 3.866, 12.464], [5.246, 4.446, 19.015], [3.468, 4.024, 19.899], [5.571, 1.432, 14.425], [4.331, 9.114, 13.869]]}, "structure_after_r2SCAN": {"cell_angstrom": [10.5, 10.5, 29.0], "elements": "Si O O O O O O O O O Si Si O Si O O O O O Si O O Si Si Si O O Si O O O O O Si Si Si Si O O O Si O Si O O Si O Si O O O O O O O Si Si O O Si O Si Si O O Si O O O O O Si Hf Hf O Hf Hf O O O Hf O Hf O O O O O O O O O O O Hf Hf O O O O O O O O O O O Hf O O O Hf O Hf Hf O Hf O O Hf O Hf Hf O O Hf O O Hf O O Hf Hf O Hf O O O Hf O Hf O O Hf O O O O O O Sc O Sc O O Ti O O Sc Ti O Sc O Sc Sc", "tags": "010010000000111110100001100110100011110101010110101010110010011000011110111212122212222222211122112221121221121212111212122211122111212111121221111111111111111111111", "positions_angstrom": [[1.001, 0.464, 6.428], [0.335, 9.722, 10.666], [0.733, 9.462, 5.802], [10.414, 1.648, 6.087], [1.008, -0.004, 16.513], [9.079, 9.995, 8.766], [3.467, 5.588, 7.641], [7.79, 6.24, 5.44], [2.524, 7.428, 5.815], [0.857, 7.606, 7.753], [3.625, 1.691, 6.892], [9.263, 5.832, 6.023], [2.518, 9.465, 14.466], [1.071, 9.86, 14.971], [7.063, 1.36, 12.892], [2.19, 0.941, 11.596], [8.349, 6.662, 11.732], [1.061, 4.887, 7.99], [9.358, 6.308, 14.71], [0.24, 6.236, 8.383], [2.949, 3.075, 7.379], [9.174, 3.035, 8.12], [0.988, 7.881, 6.151], [9.29, 5.691, 10.85], [3.477, 4.179, 11.261], [4.939, 6.402, 5.492], [7.831, 2.153, 6.062], [3.734, 1.338, 11.797], [10.369, 6.467, 9.919], [4.55, 7.909, 7.573], [4.634, 1.5, 10.44], [6.599, 3.22, 8.12], [0.977, 0.293, 8.034], [2.572, 4.368, 8.253], [7.894, 2.311, 11.9], [10.485, 0.113, 9.315], [0.999, 5.121, 12.758], [7.259, 9.16, 10.651], [10.41, 6.859, 5.431], [0.238, 8.467, 15.173], [3.802, 6.824, 6.608], [7.724, 2.31, 10.301], [9.294, 2.764, 6.496], [8.18, 4.815, 9.925], [5.089, 1.95, 6.224], [5.758, 8.548, 10.906], [2.839, 3.957, 9.776], [7.906, 3.385, 9.097], [3.673, 2.896, 12.247], [3.947, 0.714, 8.126], [5.567, 7.936, 12.374], [9.305, 6.053, 7.647], [-0.053, 1.519, 10.116], [6.349, 5.993, 7.602], [2.404, 5.121, 11.995], [7.087, 4.215, 13.94], [7.565, 9.588, 9.096], [6.233, 4.165, 5.666], [1.15, 6.029, 15.874], [6.339, 5.727, 5.996], [6.504, 0.295, 8.871], [4.947, 0.384, 9.338], [0.334, 6.932, 14.771], [2.498, 0.951, 5.981], [7.126, 8.416, 8.077], [6.422, 2.822, 6.533], [9.533, 4.225, 5.771], [10.232, 4.774, 11.781], [5.787, 7.166, 9.935], [4.895, 4.859, 11.093], [4.664, 9.46, 10.129], [5.906, 7.376, 8.308], [-0.096, 3.965, 15.705], [8.64, 5.243, 18.893], [6.916, 9.37, 19.735], [8.67, 6.94, 22.899], [5.128, 8.548, 19.228], [1.666, 8.194, 21.315], [3.389, 9.501, 19.611], [1.669, 0.219, 21.509], [3.418, 9.606, 21.798], [5.168, 8.194, 21.317], [8.654, 8.515, 19.123], [-0.078, 5.79, 23.322], [3.418, 2.983, 23.27], [8.669, 5.467, 21.513], [-0.081, 8.23, 23.271], [5.167, 2.943, 21.313], [6.915, 2.982, 23.269], [6.918, 8.232, 23.274], [3.42, 0.543, 23.323], [7.269, 1.16, 15.666], [9.123, 4.473, 17.172], [8.235, 9.496, 14.3], [3.419, 4.355, 21.798], [-0.081, 9.604, 21.801], [0.276, 0.211, 13.801], [8.631, 9.769, 17.481], [-0.081, 2.981, 23.268], [6.918, 0.542, 23.328], [1.669, 2.944, 21.313], [8.135, 2.187, 18.102], [1.433, 3.445, 17.015], [3.419, 5.792, 23.326], [10.384, 4.265, 19.671], [8.668, 8.194, 21.317], [5.171, 0.218, 21.509], [7.184, 3.128, 16.628], [5.948, 3.373, 14.706], [5.168, 5.469, 21.51], [4.764, 6.686, 18.623], [6.918, 9.605, 21.803], [5.377, 9.952, 15.028], [1.67, 6.939, 22.897], [1.537, 3.317, 19.1], [0.977, 6.674, 13.303], [3.504, 2.831, 16.715], [8.668, 0.218, 21.514], [9.938, 6.856, 19.255], [5.169, 1.69, 22.897], [6.978, 7.631, 15.483], [8.668, 1.69, 22.898], [5.168, 6.94, 22.899], [6.917, 5.793, 23.323], [0.51, 1.42, 18.872], [7.068, 9.612, 16.009], [2.929, 1.544, 18.181], [-0.081, 0.542, 23.324], [1.67, 1.691, 22.896], [1.908, 5.752, 18.497], [0.199, 9.324, 19.472], [1.881, 10.383, 18.372], [6.917, 4.356, 21.798], [9.845, 1.992, 15.792], [-0.08, 4.355, 21.798], [2.105, 8.191, 17.767], [3.84, 4.948, 16.866], [5.736, 8.824, 17.387], [9.572, 1.079, 17.54], [1.671, 5.469, 21.506], [5.712, 6.752, 16.737], [3.415, 8.233, 23.268], [8.668, 2.944, 21.314], [1.304, 7.388, 19.41], [6.96, 4.53, 19.694], [3.697, 1.852, 15.148], [6.549, 4.998, 17.106], [0.866, 4.075, 13.967], [4.03, 7.276, 15.68], [4.435, 0.309, 12.791], [8.013, 7.462, 13.807], [9.397, 1.878, 12.397], [6.425, 5.796, 11.615], [7.622, 7.031, 18.365], [5.361, 2.806, 17.532], [0.44, 0.718, 11.749], [6.668, 5.76, 13.674], [8.37, 3.782, 14.817], [8.804, 0.95, 14.176], [2.672, 6.39, 16.922], [7.401, 3.837, 12.349], [5.157, 4.476, 18.814], [3.365, 4.01, 19.635], [5.401, 1.336, 14.276], [4.228, 8.738, 14.1]]}, "run_times": ["melt and quench of 2 cells with the learned potential PET-MAD, 64 runs (165 atoms): 2,443 to 5,454 s each on 4 vCPUs (AMD EPYC, Intel Xeon).", "r²SCAN relaxation, 128 runs (165 atoms): 82 to 1,142 s each on 16 vCPUs (AMD EPYC, Intel Xeon).", "HSE06 single point, 4 runs (165 atoms): 401 to 666 s each on 16 vCPUs (AMD EPYC)."]}